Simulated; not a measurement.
{"series": "Responses to fields and strains: AlN with 4 Mg on cation sites and 4 X on cation sites, in a cell of 48 formula units, as a film at +2% strain", "what_changes": "the element X", "about": "These values are gathered from the members' own records, and the series may have further members that aren't given here. A pair of members is compared in the methods that have both. The methods disagree on it if two put it in opposite orders, each by more than any stated margin, and it's otherwise too close to tell if one is within that margin. Signs are counted likewise. A percentage is null where the mean size is within the margin. Agreement between methods doesn't show that they're right.", "quantities": [{"quantity": "the wurtzite phase's static permittivity along c", "methods_and_checks": ["DFT, for one domain at 0 K, from structures that the learned potential PET-MAD proposed. Each functional has its own relaxations. Against measurements, the static permittivity of stress-free cells in r²SCAN+rVV10 had errors of −35 to +15% (9 values) in AlN and its alloys."], "members": [{"member": "Ti", "r²SCAN+rVV10": 11.71, "r²SCAN": 11.7, "PBEsol": 12.73, "LDA": 12.46}, {"member": "Zr", "r²SCAN+rVV10": 11.93, "r²SCAN": 11.92, "PBEsol": 12.93, "LDA": 12.63}, {"member": "Hf", "r²SCAN+rVV10": 11.53, "r²SCAN": 11.52, "PBEsol": 12.48, "LDA": 12.19}, {"member": "Si", "r²SCAN+rVV10": 9.71, "r²SCAN": 9.72, "PBEsol": 10.47, "LDA": 10.2}], "agreement": {"margin": 0.05, "all methods": {"on_each_member's_sign": {"agree": 4, "disagree": 0}, "on_each_pair's_order": {"agree": 6, "disagree": 0}}, "r²SCAN against r²SCAN+rVV10": {"on_each_member's_sign": {"agree": 4, "disagree": 0}, "on_each_pair's_order": {"agree": 6, "disagree": 0}, "mean_difference": -0.005, "mean_absolute_difference_as_percent_of_the_mean_size": 0.1, "mean_absolute_difference_in_changes_between_members_as_percent_of_their_mean_size": 0.9}, "PBEsol against r²SCAN+rVV10": {"on_each_member's_sign": {"agree": 4, "disagree": 0}, "on_each_pair's_order": {"agree": 6, "disagree": 0}, "mean_difference": 0.933, "mean_absolute_difference_as_percent_of_the_mean_size": 8.3, "mean_absolute_difference_in_changes_between_members_as_percent_of_their_mean_size": 12.1}, "LDA against r²SCAN+rVV10": {"on_each_member's_sign": {"agree": 4, "disagree": 0}, "on_each_pair's_order": {"agree": 6, "disagree": 0}, "mean_difference": 0.65, "mean_absolute_difference_as_percent_of_the_mean_size": 5.8, "mean_absolute_difference_in_changes_between_members_as_percent_of_their_mean_size": 12.0}}}, {"quantity": "the wurtzite phase's e33, in C/m²", "methods_and_checks": ["DFT, for one domain at 0 K, from structures that the learned potential PET-MAD proposed. Each functional has its own relaxations. Against measurements, the constants e of stress-free cells in r²SCAN+rVV10 had errors of −13 to +24% (14 values) in AlN and its alloys."], "members": [{"member": "Ti", "r²SCAN+rVV10": 2.37, "r²SCAN": 2.29, "PBEsol": 2.51, "LDA": 2.62}, {"member": "Zr", "r²SCAN+rVV10": 2.44, "r²SCAN": 2.37, "PBEsol": 2.6, "LDA": 2.7}, {"member": "Hf", "r²SCAN+rVV10": 2.44, "r²SCAN": 2.37, "PBEsol": 2.58, "LDA": 2.67}, {"member": "Si", "r²SCAN+rVV10": 1.91, "r²SCAN": 1.84, "PBEsol": 2.01, "LDA": 2.08}], "agreement": {"margin": 0.015, "all methods": {"on_each_member's_sign": {"agree": 4, "disagree": 0}, "on_each_pair's_order": {"agree": 5, "disagree": 0, "too_close_to_tell": 1}}, "r²SCAN against r²SCAN+rVV10": {"on_each_member's_sign": {"agree": 4, "disagree": 0}, "on_each_pair's_order": {"agree": 5, "disagree": 0, "too_close_to_tell": 1}, "mean_difference": -0.0725, "mean_absolute_difference_as_percent_of_the_mean_size": 3.2, "mean_absolute_difference_in_changes_between_members_as_percent_of_their_mean_size": 1.8}, "PBEsol against r²SCAN+rVV10": {"on_each_member's_sign": {"agree": 4, "disagree": 0}, "on_each_pair's_order": {"agree": 5, "disagree": 0, "too_close_to_tell": 1}, "mean_difference": 0.135, "mean_absolute_difference_as_percent_of_the_mean_size": 5.9, "mean_absolute_difference_in_changes_between_members_as_percent_of_their_mean_size": 10.8}, "LDA against r²SCAN+rVV10": {"on_each_member's_sign": {"agree": 4, "disagree": 0}, "on_each_pair's_order": {"agree": 5, "disagree": 0, "too_close_to_tell": 1}, "mean_difference": 0.228, "mean_absolute_difference_as_percent_of_the_mean_size": 9.9, "mean_absolute_difference_in_changes_between_members_as_percent_of_their_mean_size": 17.5}}}, {"quantity": "the wurtzite phase's d33 with its plane clamped, in pm/V", "methods_and_checks": ["DFT, for one domain at 0 K, from structures that the learned potential PET-MAD proposed. Each functional has its own relaxations. Against measurements, the constants d of stress-free cells in r²SCAN+rVV10 had errors of −22 to +28% (9 values) in AlN and its alloys."], "members": [{"member": "Ti", "r²SCAN+rVV10": 9.41, "r²SCAN": 9.03, "PBEsol": 11.19, "LDA": 11.29}, {"member": "Zr", "r²SCAN+rVV10": 9.89, "r²SCAN": 9.53, "PBEsol": 11.78, "LDA": 11.82}, {"member": "Hf", "r²SCAN+rVV10": 9.91, "r²SCAN": 9.53, "PBEsol": 11.69, "LDA": 11.7}, {"member": "Si", "r²SCAN+rVV10": 6.26, "r²SCAN": 6.03, "PBEsol": 7.26, "LDA": 7.22}], "agreement": {"margin": 0.05, "all methods": {"on_each_member's_sign": {"agree": 4, "disagree": 0}, "on_each_pair's_order": {"agree": 5, "disagree": 0, "too_close_to_tell": 1}}, "r²SCAN against r²SCAN+rVV10": {"on_each_member's_sign": {"agree": 4, "disagree": 0}, "on_each_pair's_order": {"agree": 5, "disagree": 0, "too_close_to_tell": 1}, "mean_difference": -0.338, "mean_absolute_difference_as_percent_of_the_mean_size": 3.8, "mean_absolute_difference_in_changes_between_members_as_percent_of_their_mean_size": 4.1}, "PBEsol against r²SCAN+rVV10": {"on_each_member's_sign": {"agree": 4, "disagree": 0}, "on_each_pair's_order": {"agree": 5, "disagree": 0, "too_close_to_tell": 1}, "mean_difference": 1.61, "mean_absolute_difference_as_percent_of_the_mean_size": 18.2, "mean_absolute_difference_in_changes_between_members_as_percent_of_their_mean_size": 23.4}, "LDA against r²SCAN+rVV10": {"on_each_member's_sign": {"agree": 4, "disagree": 0}, "on_each_pair's_order": {"agree": 5, "disagree": 0, "too_close_to_tell": 1}, "mean_difference": 1.64, "mean_absolute_difference_as_percent_of_the_mean_size": 18.5, "mean_absolute_difference_in_changes_between_members_as_percent_of_their_mean_size": 26.2}}}, {"quantity": "the wurtzite phase's thickness coupling kt², in %", "methods_and_checks": ["DFT, for one domain at 0 K, from structures that the learned potential PET-MAD proposed. Each functional has its own relaxations. Against measurements, the coupling of stress-free cells in r²SCAN+rVV10 had errors of −4 to +94% (7 values) in AlN and its alloys."], "members": [{"member": "Ti", "r²SCAN+rVV10": 17.7, "r²SCAN": 16.7, "PBEsol": 20.0, "LDA": 21.1}, {"member": "Zr", "r²SCAN+rVV10": 18.6, "r²SCAN": 17.6, "PBEsol": 21.1, "LDA": 22.2}, {"member": "Hf", "r²SCAN+rVV10": 19.2, "r²SCAN": 18.1, "PBEsol": 21.4, "LDA": 22.5}, {"member": "Si", "r²SCAN+rVV10": 12.2, "r²SCAN": 11.4, "PBEsol": 13.6, "LDA": 14.3}], "agreement": {"margin": 0.15, "all methods": {"on_each_member's_sign": {"agree": 4, "disagree": 0}, "on_each_pair's_order": {"agree": 6, "disagree": 0}}, "r²SCAN against r²SCAN+rVV10": {"on_each_member's_sign": {"agree": 4, "disagree": 0}, "on_each_pair's_order": {"agree": 6, "disagree": 0}, "mean_difference": -0.975, "mean_absolute_difference_as_percent_of_the_mean_size": 5.8, "mean_absolute_difference_in_changes_between_members_as_percent_of_their_mean_size": 4.1}, "PBEsol against r²SCAN+rVV10": {"on_each_member's_sign": {"agree": 4, "disagree": 0}, "on_each_pair's_order": {"agree": 6, "disagree": 0}, "mean_difference": 2.1, "mean_absolute_difference_as_percent_of_the_mean_size": 12.4, "mean_absolute_difference_in_changes_between_members_as_percent_of_their_mean_size": 15.5}, "LDA against r²SCAN+rVV10": {"on_each_member's_sign": {"agree": 4, "disagree": 0}, "on_each_pair's_order": {"agree": 6, "disagree": 0}, "mean_difference": 3.1, "mean_absolute_difference_as_percent_of_the_mean_size": 18.3, "mean_absolute_difference_in_changes_between_members_as_percent_of_their_mean_size": 21.0}}}, {"quantity": "the wurtzite phase's C33, in GPa", "methods_and_checks": ["DFT, for one domain at 0 K, from structures that the learned potential PET-MAD proposed. Each functional has its own relaxations. Against measurements, the stiffness of stress-free cells in r²SCAN+rVV10 had errors of −16 to +14% (19 values) in AlN and its alloys."], "members": [{"member": "Ti", "r²SCAN+rVV10": 252.0, "r²SCAN": 254.0, "PBEsol": 225.0, "LDA": 232.0}, {"member": "Zr", "r²SCAN+rVV10": 247.0, "r²SCAN": 249.0, "PBEsol": 220.0, "LDA": 228.0}, {"member": "Hf", "r²SCAN+rVV10": 246.0, "r²SCAN": 249.0, "PBEsol": 221.0, "LDA": 229.0}, {"member": "Si", "r²SCAN+rVV10": 305.0, "r²SCAN": 306.0, "PBEsol": 277.0, "LDA": 289.0}], "agreement": {"margin": 1.5, "all methods": {"on_each_member's_sign": {"agree": 4, "disagree": 0}, "on_each_pair's_order": {"agree": 5, "disagree": 0, "too_close_to_tell": 1}}, "r²SCAN against r²SCAN+rVV10": {"on_each_member's_sign": {"agree": 4, "disagree": 0}, "on_each_pair's_order": {"agree": 5, "disagree": 0, "too_close_to_tell": 1}, "mean_difference": 2.0, "mean_absolute_difference_as_percent_of_the_mean_size": 0.8, "mean_absolute_difference_in_changes_between_members_as_percent_of_their_mean_size": 3.3}, "PBEsol against r²SCAN+rVV10": {"on_each_member's_sign": {"agree": 4, "disagree": 0}, "on_each_pair's_order": {"agree": 5, "disagree": 0, "too_close_to_tell": 1}, "mean_difference": -26.8, "mean_absolute_difference_as_percent_of_the_mean_size": 10.2, "mean_absolute_difference_in_changes_between_members_as_percent_of_their_mean_size": 4.9}, "LDA against r²SCAN+rVV10": {"on_each_member's_sign": {"agree": 4, "disagree": 0}, "on_each_pair's_order": {"agree": 5, "disagree": 0, "too_close_to_tell": 1}, "mean_difference": -18.0, "mean_absolute_difference_as_percent_of_the_mean_size": 6.9, "mean_absolute_difference_in_changes_between_members_as_percent_of_their_mean_size": 7.7}}}]}